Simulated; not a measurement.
{"formula": "HfAu3", "space_group": "I4/mmm", "property": "plasma frequency and Fermi velocity", "method": {"name": "r²SCAN", "program": "The DFT code and BoltzTraP2 26.3.1", "known_error": "In our tests on 28 metals, its plasma frequencies missed the measured ones by 13% in the median and were mostly too high, most of all in the magnets Fe and FeSn, at 1.7 and 2.6 times the measured."}, "notes": ["BoltzTraP2 interpolated the bands from 288 irreducible k-points. The sums over the Fermi surface are at 300 K, without spin–orbit coupling. The plasma frequency is Drude's, unscreened. All electrons are taken to have one mean free path λ, which isn't calculated. Correlations that make electrons heavier are left out."], "structure": {"cell": {"a": 4.323, "c": 7.722}, "sites": [["Hf", "2a", 0, 0, 0], ["Au", "2b", 0, 0, 0.5], ["Au", "4d", 0, 0.5, 0.25]], "relaxed_in": "r²SCAN", "starting_structure": "a calculated one from the Alexandria database"}, "values": {"plasma_frequency_eV": 5.66, "rms_fermi_velocity_1e5_m_per_s": 7.23, "resistivity_times_mean_free_path_1e-16_ohm_m2": 11.5, "lowest_plasma_frequency_eV": 4.75, "highest_plasma_frequency_eV": 6.07, "resistivity_times_mean_free_path_along_best_axis_1e-16_ohm_m2": 10.0, "resistivity_times_mean_free_path_along_worst_axis_1e-16_ohm_m2": 16.4}, "ground_state": {"method": "r²SCAN", "program": "dft", "energy_above_hull_meV_per_atom": 57, "magnetic_order": "none"}, "notes_on_the_results": {"notes": ["The plasma frequency is 6.07 eV in the ab plane and 4.75 along c, with a root mean square of 5.66. On their own k-mesh, these sums have 0.42 states per eV and atom at the Fermi level.", "The resistivity times λ is 10.0 × 10⁻¹⁶ Ω m² in the ab plane and 16.4 along c, with a harmonic mean of 11.5.", "The remaining notes are on the crystal's structure and ground state.", "The crystal lies 57 meV per atom above another structure of this formula, one from the Materials Project in space group Pmmn."]}, "run_times": {"this_property": ["r²SCAN single point with band energies, 3 runs (4 atoms, 600 k-points): from 9 s (bands at 100 k-points) to 14 s (bands at 320 k-points) on 4 vCPUs (AMD EPYC), summing to 37 s.", "BoltzTraP2, band interpolation and Boltzmann transport, 2 runs (4 atoms, 4 bands): 11 s (100 irreducible k-points) and 11 s (288 irreducible k-points) on 4 vCPUs (AMD EPYC).", "Together these used 3.9 vCPU-minutes."]}}